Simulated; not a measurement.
{"formula": "RhSn3", "space_group": "Cmce", "property": "Bader charges", "method": {"name": "r²SCAN, with Bader's analysis of the density", "program": "our DFT code", "known_error": "In our tests on over 100 crystals, our DFT code's and VASP's mean charges of an element differed by 0.01 e in the median, and by about 0.3 e at most, in perchlorates, where our DFT code's match a calculation with all the electrons."}, "notes": ["Sites are numbered by element in the order of the structure's list, and are given only where an element's atoms differ by 0.05 e or more.", "A Bader charge is not an oxidation state: in a salt it's usually smaller, and in an alloy it also counts how the atoms share the space.", "Our own script averages the atoms' charges, and gives any maximum of the density on a bond between two like atoms of a non-metal or metalloid to those atoms.", "Electrons between the atoms, as in an electride, count as an atom's unless the density has a maximum there.", "The values leave out spin–orbit coupling.", "The remaining notes are on the crystal's structure and ground state.", "r²SCAN puts grey tin, the reference for Sn, about 0.1 eV per atom too far below white tin, the metal (against the real difference in Mehl et al., arXiv:2010.07168). So a metal's formation energy can be about 0.1 eV too high for each Sn atom, as our fit to measured intermetallics also finds, with a wide scatter. That changes its energy above the hull only where elemental Sn is a competing phase."], "values": {"mean_charges_e": {"Rh": -0.87, "Sn": 0.29}, "charges_of_unlike_sites_e": {"Sn1": 0.39, "Sn2": 0.24}, "mean_basin_volumes_Å3": {"Rh": 19.4, "Sn": 22.7}}, "structure": {"cell": {"a": 17.275, "b": 6.364, "c": 6.37}, "sites": [["Rh", "8d", 0.0836, 0, 0], ["Sn", "8f", 0, 0.1604, 0.3395], ["Sn", "16g", 0.1677, 0.1782, 0.6792]], "relaxed_in": "r²SCAN", "starting_structure": "a calculated one, made by putting other elements into a structure from the Materials Project or the Crystallography Open Database and relaxing it with the learned potential PET-OMat"}, "ground_state": {"method": "r²SCAN", "program": "our DFT code", "energy_above_hull_meV_per_atom": 37, "magnetic_order": "none"}, "run_times": {"this_property": ["Our DFT code, r²SCAN single point with Bader charges (16 atoms, 270 k-points): 21 s on 16 vCPUs (AMD EPYC)."]}}